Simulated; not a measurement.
{"formula": "Mn2Ge", "space_group": "P6_3/mmc", "property": "dilute substitutional solute", "of": {"solute": "Ga"}, "method": {"name": "r²SCAN supercell, relaxed in a fixed cell and corrected for its strain", "program": "dft", "known_error": "In pure non-magnetic metals, plain r²SCAN missed 22 measured heats of solution by 0.13 eV on average and up to 0.5, 32 changes of volume by 0.6 Å³ and up to 3.8, with transition metals' the worst, and 18 bindings with a vacancy by 0.07 eV and up to 0.2, and all three heats at saturation were 0.3 to 0.7 eV too high; no compound was checked; no magnet was checked in this functional."}, "notes": ["One atom of Ga took the place of one of Ge or Mn in an antiferromagnetic supercell of 72 atoms that repeats every 10.2 Å, and the atoms were relaxed in the fixed cell. Each of five unlike sites was calculated.", "An element's sites are numbered in the order in which the structure lists them.", "The remaining notes are on the crystal's structure and ground state.", "A real form can lie above another if it is made at high pressure or temperature. DFT can also misrank two forms, as r²SCAN puts rutile above anatase, and hcp Co above bcc.", "A non-collinear magnetic order, of which none was calculated, may be lower.", "r²SCAN can give a metal moments that are too large, or that the real one lacks, and can choose the wrong order.", "r²SCAN's large moments on Mn made several metals' volumes over 5% too large in our tests."], "caution": "The crystal's structure or ground state is in some doubt; see the notes after the results.", "structure": {"cell": {"a": 4.326, "c": 5.338}, "sites": [["Mn", "2a", 0, 0, 0], ["Mn", "2c", "1/3", "2/3", 0.25], ["Ge", "2d", "1/3", "2/3", 0.75]], "relaxed_in": "r²SCAN", "starting_structure": "a calculated one from the Materials Project"}, "values": {"replaces": "Ge", "heat_of_solution_from_its_element_eV": -0.59, "chemical_potential_of_the_replaced_atom_for_that_heat_from_its_element_eV": -0.36, "heat_of_solution_at_saturation_eV": -0.17, "change_of_volume_Å3_per_solute_atom": 0.1}, "ground_state": {"method": "r²SCAN", "program": "dft", "energy_above_hull_meV_per_atom": 29, "magnetic_order": "antiferromagnetic"}, "notes_on_the_results": {"notes": ["Its heat of solution on Ge is −0.59 eV, counted from α-Ga (space group Cmce), so dissolving it gives off heat. By these energies the host lies above a mixture of other phases, and so can't grow in equilibrium. The conditions that those would set stand in for its growth, with a chemical potential, counted from the element at 0 K, of −0.36 eV for Ge. The heat would be −0.48 eV on Ge, 0.84 eV on Mn1, 0.99 eV on Mn2 and 1.09 eV on Mn2. At saturation the heat on Ge is −0.17 eV, with chemical potentials, counted from the elements at 0 K, of −0.42 eV for Ga and −0.36 eV for Ge, in equilibrium with solid Mn₅Ge₃ from the Materials Project, solid Mn₅Ge₂ from the Materials Project and solid Mn₃Ga from the Materials Project. With little or no cost even then, it may dissolve far beyond the dilute limit, or form a compound that isn't listed. The host lies 29 meV per atom above its competing phases of other formulas, and is taken as level with them for the chemical potentials, which is a convention: setting them by the host and some of those phases could move a heat by many times that much.", "With the Ga on Ge, relaxing moves the nearest atoms: 11 Mn by 0.01 Å outwards on average. The Ga ends 0.02 Å off the site, and as nearest neighbours has 11 Mn at 2.51 to 2.84 Å. By the cell's stress and the host's bulk modulus, each atom of Ga would hardly change the crystal's volume, by 0.1 Å³. The Ga has next to no moment.", "On Ge the Ga would change the volume by +0.0 Å³, and has 11 Mn at 2.51 to 2.87 Å. On Mn1 it would change the volume by +2.6 Å³, and has 8 Mn at 2.60 to 2.84 Å and 6 Ge at 2.88 to 3.01 Å. On Mn2 it would change the volume by +4.5 Å³, and has 5 Ge at 2.57 to 2.76 Å and 6 Mn at 2.76 to 2.88 Å. On Mn2 it would change the volume by +3.5 Å³, and has 5 Ge at 2.53 to 2.76 Å and 6 Mn at 2.76 to 2.81 Å.", "No site between the atoms was calculated. Each cell was relaxed again after the Ga had been pushed 0.3 Å off its place, so that no symmetry could hold it. That gained no more than 0.02 eV. A lower form may still have been missed. Zero-point motion and the entropy of vibrations are left out.", "The remaining notes are on the crystal's structure and ground state.", "Another structure of this formula, one built by analogy with a form of Ni₂Ge, in space group Pnma, lies 15 meV per atom below the crystal.", "In its magnetic order, a distortion strains the crystal by up to 0.6% and shifts atoms by up to 0.03 Å, which is averaged out in the structure that is given."]}, "run_times": {"this_property": ["Choice of a supercell: 2 s on 16 vCPUs (AMD EPYC).", "r²SCAN single point (12 atoms, 1,080 k-points, spin-polarised): 52 s on 16 vCPUs (AMD EPYC).", "r²SCAN single point, 6 runs (spin-polarised): from 46 s (12 atoms, 1,080 k-points) to 10 min (72 atoms, 180 k-points) on 16 vCPUs (AMD EPYC), summing to 38 min.", "r²SCAN single point (72 atoms, 180 k-points, spin-polarised): 13 min on 32 vCPUs (Intel Xeon).", "r²SCAN relaxation in a fixed cell, 15 runs (72 atoms, 18 k-points, spin-polarised): from 1.8 min (4 steps) to 4.7 min (6 steps) on 16 vCPUs (AMD EPYC), summing to 43 min.", "Together these used 29 vCPU-hours.", "Its runs, timed or not, include those on the perfect crystal, but not any shared ones behind its elements' energies and its competing phases."]}}